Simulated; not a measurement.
{"formula": "Ca5Sn2P6", "space_group": "Pbam", "property": "band gap under pressure", "method": {"name": "r²SCAN, from cells of slightly less and more volume with the shape and atoms relaxed, at 0 K", "program": "dft", "known_error": "In our tests of r²SCAN on nine mostly stiff crystals without moments, the gap's dE/d ln V was on average 1.0 eV from the measured one and its dE/dP 7 meV per GPa, though a soft crystal's error per GPa can be many times that."}, "notes": ["The slopes leave out spin–orbit coupling, which can change them."], "caution": "Some of these results are doubtful; see the notes after them.", "structure": {"cell": {"a": 11.155, "b": 13.83, "c": 4.024}, "sites": [["Ca", "2a", 0, 0, 0], ["Ca", "4g", 0.0724, 0.2478, 0], ["Ca", "4g", 0.1585, 0.51, 0], ["Sn", "4h", 0.1779, 0.7235, 0.5], ["P", "4g", 0.1815, 0.8373, 0], ["P", "4h", 0.0022, 0.6138, 0.5], ["P", "4h", 0.1543, 0.0989, 0.5]], "relaxed_in": "r²SCAN", "starting_structure": "a calculated one from the Alexandria database"}, "values": {"gap_slope_with_pressure_meV_per_GPa": 21.6, "gap_slope_with_log_volume_eV": -1.13, "least_direct_gap_slope_with_log_volume_eV": 0.03, "hydrostatic_bulk_modulus_GPa": 52.5}, "ground_state": {"method": "r²SCAN", "program": "dft", "energy_above_hull_meV_per_atom": 14, "band_gap_eV": 0.62, "band_gap_with_spin_orbit_eV": 0.62, "magnetic_order": "none"}, "notes_on_the_results": {"notes": ["With 2% less and more volume (steps of 0.02 in ln V), and the shape and atoms relaxed, the pressure changes by +1.10 and −1.00 GPa, which is a bulk modulus of 52.5 GPa. Each 1% of volume changes a by 0.39%, b by 0.31% and c by 0.30%.", "The r²SCAN gap changes by +23 meV when squeezed and by −23 meV when stretched, so dE/d ln V is −1.13 eV and dE/dP is 21.6 meV per GPa.", "The least direct gap changes by 0 meV when squeezed and by +1 meV when stretched, so its dE/d ln V is 0.03 eV and its dE/dP is −0.6 meV per GPa.", "A slope of under 1 eV in the volume is within the method's error, so even its sign is unsure.", "The remaining notes are on the crystal's structure and ground state.", "Another structure of this formula, one built by analogy with a form of Ca₅Sn₂As₆, in space group Pbam too but with its atoms arranged differently, lies 11 meV per atom below the crystal.", "At its size, the gap in r²SCAN is typically 20 to 40% too narrow, by our tests, and can be under half the real one."]}, "run_times": {"this_property": ["r²SCAN relaxation in a fixed cell, 6 runs (26 atoms, 72 k-points): from 40 s (3 steps) to 95 s (5 steps) on 16 vCPUs (Intel Xeon), summing to 5.9 min.", "r²SCAN single point with band energies, 3 runs (26 atoms, bands at 25 k-points): from 18 s (40 k-points) to 22 s (48 k-points) on 16 vCPUs (Intel Xeon), summing to 61 s.", "Together these used 1.9 vCPU-hours."]}}